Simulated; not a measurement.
{"formula": "ZrTi3Sb4", "space_group": "R3", "property": "optical response and colour of a metal", "method": {"name": "r²SCAN", "program": "dft", "known_error": "In our tests on 21 metals, its reflectance near 633 nm missed the measured one by 4 percentage points in the median, but by 19 to 28 in copper, TiN and AuAl₂, and in an earlier test by 38 in VN."}, "notes": ["The spectrum is that of independent particles, without local fields or spin–orbit coupling. The free electrons' damping isn't calculated, but taken as 0.1 eV. The transitions between bands are smeared by 0.1 eV, and their lifetimes, which would smooth peaks and dips, are left out.", "A reflectance is a flat surface's at normal incidence, and the colour is that of its mirror reflection in daylight. They and ε are means over polarisations. The film is free-standing and has that mean ε, and the sunlight is AM1.5G. The sphere is far smaller than the wavelength, and a value for a range is a mean over photon energy. The dip is the lowest clear local minimum from 390 to 750 nm, and its place is only rough.", "The lowest plasmon is taken as the first energy at which ε₁ rises through zero with an ε₂ under 2, or under 5 if that zero is sharp. The strongest peak of energy loss can lie far higher. Over 8 eV ε₁ often grazes zero, so the plasmon can be many eV wide, and another zero could have counted. Its energy hasn't been tested against measurement."], "values": {"unscreened_plasma_energy_of_free_electrons_eV": 3.4, "polarisation_of_plasmon_and_onset": "none, as they are those of the mean ε", "lowest_plasmon_eV": 17.51, "interband_onset_eV": null, "reflectance_percent": {"450 nm": 45, "550 nm": 46, "633 nm": 48, "650 nm": 49}, "permittivity_at_633_nm": {"ε1": 5.6, "ε2": 19}, "dip_in_reflectance": {"wavelength_nm": 500, "reflectance_percent": 44}, "interband_ε2": {"0.5 eV": 28, "0.75 eV": 23, "1 eV": 24, "1.25 eV": 23, "1.5 eV": 22, "2 eV": 18, "3 eV": 16, "5 eV": 14}, "colour_CIELAB": {"L*": 74, "a*": 2, "b*": 2, "C*": 3}, "sunlight_absorbed_by_an_opaque_piece_percent": 50, "daylight_through_a_10_nm_film_percent": 27, "width_of_hyperbolic_range_eV": 0.0, "absorption_of_a_small_sphere_in_water_um2_per_um3": {"400 to 700 nm": 12, "700 to 1350 nm": 5.0}, "mean_interband_ε2_from_800_to_2500_nm": 24}, "structure": {"cell": {"a": 7.731, "c": 9.506}, "sites": [["Zr", "3a", 0, 0, 0], ["Ti", "9b", 0.0214, 0.7604, 0.4774], ["Sb", "3a", 0, 0, 0.6955], ["Sb", "9b", 0.1041, 0.3978, 0.9127]], "relaxed_in": "r²SCAN", "starting_structure": "a calculated one from the Open Quantum Materials Database"}, "ground_state": {"method": "r²SCAN", "program": "dft", "energy_above_hull_meV_per_atom": 50, "magnetic_order": "none"}, "notes_on_the_results": {"notes": ["The mean ε₁ first rises through zero at 0.71 eV, but with an ε₂ of 26 that is too damped to count as a plasmon. The lowest zero that is sharp, or has little loss, is the plasmon at 17.51 eV.", "The mean ε₂ of the transitions between bands is already over 1 at 0.3 eV, the lowest energy that is looked at, so no onset is given. A clear window, in which it stays under 1 just above the plasmon, is looked for only where the plasmon lies under 5 eV.", "At 633 nm, depending on the polarisation, it reflects 49% across c and 47% along c, a contrast of 3 points by the unrounded values.", "The absorption of a small sphere of it in water has no strong, clear peak between 0.5 and 5 eV, but rises to 39 μm² per μm³ by 5 eV. The sphere's plasmon needs ε₁ near −3.5 and a small ε₂.", "From 4.29 eV to 4.63 eV, ε₁ is negative for one polarisation and positive for another. But to count as hyperbolic it has to be larger in size than ε₂ in both, and no such range is 0.05 eV wide. Within that stretch it comes nearest at 4.52 eV, where ε is −1.1 + 15i across c and 0.83 + 15i along c."]}, "run_times": {"this_property": ["r²SCAN single point with independent-particle optics (8 atoms, 432 k-points, 123 bands, k·p interpolation between the k-points): 1.9 min on 4 vCPUs (AMD EPYC)."]}}